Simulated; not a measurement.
{"formula": "AlN", "crystal": "AlN", "space_group": "P6_3mc", "property": "how much a point defect lowers the lattice thermal conductivity", "of": {"defect": "As on N's site", "site": "2b (0.3333, 0.6667, 0.3833)", "charge": 1, "unpaired_electrons": 1, "guest's_distance_from_that_site_in_r²SCAN_Å": 0.09, "masses_amu": {"As": 74.9, "N": 14.0}, "1e20_per_cm3_as_percent_of_the_atoms": 0.1}, "series": ["Defects on N's site in AlN, at a charge of +1, as scatterers of heat", "As on N's site in AlN, at each charge, as a scatterer of heat", "As on N's site in different crystals, at a charge of +1, as a scatterer of heat"], "method": {"programs": "VASP 6.6.1 for the forces, phono3py 4.13 for three-phonon scattering and the Boltzmann equation, FourPhonon 1.3 for four-phonon scattering, and our own scripts for the sum over the three lowest branches, isotope scattering (by Tamura's formula), relaxations, force constants and T-matrix", "steps": ["The defect's spin and starting structure were taken from a separate search of ours in VASP, among several structures. By that search's energies in r²SCAN, set against HSE06's band edges, this is its stable charge for Fermi levels from 0.74 to 1.43 eV above the valence-band top, in a gap of 5.6 eV.", "It was relaxed in r²SCAN in supercells of 72 and 192 sites, and from r²SCAN's structure in HSE06 and in PBEsol in 72, each at that method's own lattice constants, in a uniform background charge, with its spin held. Since one k-point can distort a defect in the small supercell, r²SCAN relaxed it there with 3 symmetric ones, and the force that one alone then leaves was taken out of the other two methods' relaxations. Its distances and stretching constants are given for the large supercell in r²SCAN, and for the small one in the other two. ", "In each of those, force constants were calculated for the guest and its first neighbours, and for any far-moved or spin-bearing atoms and their neighbours, by moves of ±0.02 Å, with symmetry used for equivalent atoms. In r²SCAN's small supercell that was done for the nearest 18 atoms, out to about the second neighbours, and every method takes the outer ones' part from there. HSE06 and PBEsol take the change from the small supercell to the large one from r²SCAN. Further out, to about 9 Å, the change in the force constants comes from the defect's strain and the pure crystal's third-order constants.", "Each phonon's rate of scattering is the T-matrix's, which holds to all orders for one defect in an endless crystal (after Mingo and others, 2010). It's averaged over the defect's orientations, multiplied by the concentration, and added to the phonon's other rates. A rate that is given for a frequency is a weighted mean over the phonons within about 12% of it, each scaled to it as the fourth power (or within about 20% and as the square, for the pure crystal's). So near a sharp resonance it can be far from the rate at that very frequency. Mass and bonds interfere, so their separate parts don't add up to the whole. A resonance here is a frequency at which one scattering channel's phase shift rises through an odd multiple of π/2, where that channel scatters as strongly as it can. It may be sharp or very broad, and is counted only if the shift goes on by at least 0.1π before it falls back. The shifts are found with the crystal's spectrum smoothed over about 0.2% of its highest frequency, so a resonance that needs a sharper feature of that spectrum, such as a flat band's edge, isn't counted. In 200 tests on coarser grids of frequencies and wavevectors, 96% gave the same result within 3%. In the others the lowest resonance moved by up to 60%, or was found on only one grid.", "The pure crystal was relaxed in each method, at 0 K and with no thermal expansion. HSE06's was relaxed in r²SCAN with the hybrid's change in the forces and stress added, as found in a supercell of 72 atoms.", "Its harmonic force constants come from moving each atom by ±0.02 Å, in r²SCAN in a supercell of 192 atoms. HSE06's and PBEsol's are those, plus the method's own difference from r²SCAN in 72 atoms. Each supercell has one k-point, away from Γ, and a cutoff of 420 eV. The dipoles' long-range part has VASP's Born charges in PBEsol, and the electronic permittivity in r²SCAN from our DFT code. It's multiplied by 1.01 in HSE06 and 0.92 in PBEsol, as fitted to their distant force constants.", "Its third- and fourth-order constants were fitted to the forces in small, randomly shaken supercells, in r²SCAN and in PBEsol. HSE06 has no fit of its own. It takes r²SCAN's, with the third order multiplied by 0.99, the ratio of the two methods' cubic forces in one shaken supercell.", "The conductivity is the lattice's alone, with three-phonon, four-phonon and natural isotope scattering, and is a mean over directions unless one is named. Relaxation times were summed over a mesh of 10,625 wavevectors, except in the three lowest branches, which our own script summed over 6,000 distinct ones that crowd towards Γ. There the three- and four-phonon rates are interpolated, with the three-phonon ones near Γ calculated on meshes two and four times as fine. For longer waves than were calculated, both are taken to fall as the square of the frequency. What the full solution of the Boltzmann equation adds to the relaxation times' result was taken from a mesh of 2,025 wavevectors, and the tunnelling between branches was added."], "known_error": "This method missed our pass mark against measurements at 300 K. For 11 impurities that give few free carriers, r²SCAN's added thermal resistivity is typically off by a factor of 1.6, either way, where the mark was 1.5. The worst three are off by 2.5 to 3, and the conductivity itself typically by 22%. Of 21 pairs of their samples that differ clearly, 15 are in the right order. A twelfth impurity gave no result. It's much worse for dopants that give free carriers. For five in Si, 3C-SiC and GaN, the measured added resistivity is typically four times r²SCAN's, and can be far more, probably because the carriers' own scattering is left out. So these values aren't those of a crystal with that many free carriers. The change in the force constants is cut off beyond the nearest atoms, in every method alike. Against r²SCAN's own forces for a frozen sound wave, on ten dopants, that put the bonds' part of the scattering off by about 10% in the middle of the acoustic band, and by a typical factor of 1.5 (2.7 at worst) at the lowest frequencies tested, either way. Against published calculations of 12 defects, r²SCAN's added resistivity is within 40% for nine. For three shallow dopants it's about two to four times smaller than theirs, which we haven't explained."}, "results": {"r²SCAN": {"mean_conductivity_at_300_K_without_free_carriers_W_per_m_K": {"pure": 339, "1e17 per cm³": 336, "1e18 per cm³": 314, "1e19 per cm³": 227, "1e20 per cm³": 96.0, "1e21 per cm³": 26.9}, "defects_per_cm3_that_lower_it_by": {"a tenth": 1.5e+18, "half": 2.7e+19}, "with_1e20_defects_per_cm3": {"fall_at_300_K_percent": 72, "added_thermal_resistivity_at_300_K_m_K_per_kW": 7.5, "conductivity_at_300_K_with_part_of_the_scattering_W_per_m_K": {"the change of mass alone": 160, "the change of the bonds alone": 115}, "other_conductivities_W_per_m_K": {"across c, at 300 K": {"pure": 347, "with_defects": 94.0}, "along c, at 300 K": {"pure": 324, "with_defects": 99.8}, "at 200 K": {"pure": 724, "with_defects": 124}, "at 400 K": {"pure": 219, "with_defects": 80.1}, "at 600 K": {"pure": 129, "with_defects": 61.0}, "with boundaries that limit free paths to 20 nm, at 300 K": {"pure": 36.8, "with_defects": 24.7}, "with boundaries that limit free paths to 100 nm, at 300 K": {"pure": 103, "with_defects": 44.4}, "with boundaries that limit free paths to 1000 nm, at 300 K": {"pure": 227, "with_defects": 63.4}}, "below_which_half_of_the_heat_is_carried_by_relaxation_times_at_300_K": {"frequency_THz": {"pure": 5.4}, "free_path_nm": {"pure": 280}}, "mean_scattering_rates_of_phonons_at_300_K_per_ns": {"2 THz": {"by_the_defects": 6.4, "by_their_mass_alone": 0.69, "by_their_bonds_alone": 4.7, "in_the_pure_crystal": 3.2}, "3 THz": {"by_the_defects": 98, "by_their_mass_alone": 4.6, "by_their_bonds_alone": 33, "in_the_pure_crystal": 7.0}, "4 THz": {"by_the_defects": 490, "by_their_mass_alone": 24, "by_their_bonds_alone": 160, "in_the_pure_crystal": 13}, "6 THz": {"by_the_defects": 220, "by_their_mass_alone": 190, "by_their_bonds_alone": 230, "in_the_pure_crystal": 32}, "8 THz": {"by_the_defects": 170, "by_their_mass_alone": 60, "by_their_bonds_alone": 160, "in_the_pure_crystal": 63}, "12 THz": {"by_the_defects": 160, "by_their_mass_alone": 84, "by_their_bonds_alone": 160, "in_the_pure_crystal": 150}}}, "lowest_resonance": {"frequency_THz": 3.5}, "the_guest's_neighbours": [{"to": "3 Al", "distance_Å": 2.26, "stretching_constant_eV_per_Å2": 12.2}, {"to": "1 Al", "distance_Å": 2.45, "stretching_constant_eV_per_Å2": 4.8}], "N's_neighbours_in_the_pure_crystal": [{"to": "3 Al", "distance_Å": 1.89, "stretching_constant_eV_per_Å2": 9.0}, {"to": "1 Al", "distance_Å": 1.9, "stretching_constant_eV_per_Å2": 8.2}], "principal_stiffnesses_against_moving_that_atom_alone_eV_per_Å2": {"As": [13.5, 20.0, 20.0], "N in the pure crystal": [21.3, 22.4, 22.4]}}, "HSE06": {"no_result": "Set in the endless crystal, the defect's force constants in HSE06 leave one distortion unstable, though the supercell showed no clear instability. So it lies too near an instability for harmonic scattering rates."}, "PBEsol": {"mean_conductivity_at_300_K_without_free_carriers_W_per_m_K": {"pure": 308, "1e17 per cm³": 305, "1e18 per cm³": 281, "1e19 per cm³": 198, "1e20 per cm³": 79.8, "1e21 per cm³": 21.0}, "defects_per_cm3_that_lower_it_by": {"a tenth": 1.2e+18, "half": 2.3e+19}, "with_1e20_defects_per_cm3": {"fall_at_300_K_percent": 74, "added_thermal_resistivity_at_300_K_m_K_per_kW": 9.3, "conductivity_at_300_K_with_part_of_the_scattering_W_per_m_K": {"the change of mass alone": 147, "the change of the bonds alone": 90.9}, "other_conductivities_W_per_m_K": {"across c, at 300 K": {"pure": 314, "with_defects": 77.9}, "along c, at 300 K": {"pure": 297, "with_defects": 83.7}, "at 200 K": {"pure": 644, "with_defects": 97.8}, "at 400 K": {"pure": 201, "with_defects": 68.0}, "at 600 K": {"pure": 118, "with_defects": 52.6}, "with boundaries that limit free paths to 20 nm, at 300 K": {"pure": 35.5, "with_defects": 23.4}, "with boundaries that limit free paths to 100 nm, at 300 K": {"pure": 97.6, "with_defects": 41.2}, "with boundaries that limit free paths to 1000 nm, at 300 K": {"pure": 211, "with_defects": 56.5}}, "below_which_half_of_the_heat_is_carried_by_relaxation_times_at_300_K": {"frequency_THz": {"pure": 5.2}, "free_path_nm": {"pure": 260}}, "mean_scattering_rates_of_phonons_at_300_K_per_ns": {"2 THz": {"by_the_defects": 20, "by_their_mass_alone": 0.83, "by_their_bonds_alone": 16, "in_the_pure_crystal": 3.7}, "3 THz": {"by_the_defects": 440, "by_their_mass_alone": 5.8, "by_their_bonds_alone": 160, "in_the_pure_crystal": 7.8}, "4 THz": {"by_the_defects": 400, "by_their_mass_alone": 32, "by_their_bonds_alone": 360, "in_the_pure_crystal": 15}, "6 THz": {"by_the_defects": 170, "by_their_mass_alone": 160, "by_their_bonds_alone": 210, "in_the_pure_crystal": 36}, "8 THz": {"by_the_defects": 180, "by_their_mass_alone": 60, "by_their_bonds_alone": 170, "in_the_pure_crystal": 70}, "12 THz": {"by_the_defects": 160, "by_their_mass_alone": 96, "by_their_bonds_alone": 150, "in_the_pure_crystal": 180}}}, "lowest_resonance": {"frequency_THz": 3.2}, "the_guest's_neighbours": [{"to": "2 Al"}, {"to": "1 Al"}, {"to": "1 Al"}], "N's_neighbours_in_the_pure_crystal": [{"to": "3 Al", "distance_Å": 1.89, "stretching_constant_eV_per_Å2": 8.8}, {"to": "1 Al", "distance_Å": 1.9, "stretching_constant_eV_per_Å2": 7.9}], "principal_stiffnesses_against_moving_that_atom_alone_eV_per_Å2": {"As": [14.0, 18.0, 19.0], "N in the pure crystal": [19.9, 21.1, 21.1]}}}, "structure": {"host": {"cell_in_Å": {"r²SCAN": {"a": 3.105, "c": 4.976}, "HSE06": {"a": 3.104, "c": 4.975}, "PBEsol": {"a": 3.113, "c": 4.982}}, "sites_in_r²SCAN": [["Al", "2b", 0.3333, 0.6667, 0.0017], ["N", "2b", 0.3333, 0.6667, 0.3833]], "starting_structure": "a measured one from the Crystallography Open Database"}, "the_guest's_place_in_r²SCAN_as_fractions_of_the_cell": [0.333, 0.667, 0.366], "nearby_atoms_in_r²SCAN_in_Å_from_the_guest_with_x_along_a_and_y_in_the_plane_of_a_and_b": [["As", 0.0, 0.0, 0.0], ["Al", 1.84, -1.06, 0.76], ["Al", 0.0, 2.12, 0.77], ["Al", -1.84, -1.06, 0.76], ["Al", 0.0, 0.0, -2.45], ["N", 1.61, -0.93, -2.49], ["N", 0.0, 1.85, -2.48], ["N", -1.6, -0.93, -2.48], ["Al", 0.0, 0.0, 3.14], ["N", 1.59, -0.92, 2.62], ["N", -1.59, 2.77, 0.08], ["N", 0.0, 1.83, 2.62], ["N", 1.6, -2.77, 0.08], ["N", 3.2, -0.01, 0.08], ["N", 1.59, 2.77, 0.08], ["N", -3.2, -0.01, 0.08], ["N", -1.59, -0.92, 2.62], ["N", -1.6, -2.77, 0.08]]}, "notes": {"on all the methods": ["These values are for this defect alone, spread at random, with no clusters or precipitates. The higher concentrations may be far more than the crystal can dissolve.", "A charged defect comes with free carriers or with other defects that balance its charge, and their own scattering is left out, as is any heat that carriers conduct. For a shallow dopant, the free carriers can scatter more than the dopant does.", "The charge's pull on the ions is included only within the supercell. In 16 tests in r²SCAN, carrying it on to 11 Å by Coulomb's law typically raised the added resistivity by about 10% (from −4 to +21%), so it's probably a little low here, unless other charges screen that pull. The rates at the lowest frequencies typically rose by half, and at most nearly threefold, while some others fell. In 56 more tests it moved the lowest resonance by over 10% in about a tenth, and at most by a factor of two.", "Scattering by the defect's spin, or by its hopping between equivalent distortions, is left out.", "In r²SCAN the defect has less symmetry in the small supercell than in the large one. So where HSE06 and PBEsol split neighbours or stiffnesses that are alike in r²SCAN, that's probably their small supercell's doing.", "Spin–orbit coupling is left out.", "In r²SCAN, the added resistivity at 1e20 per cm³ changes by 2.2% without the finest mesh of wavevectors, by relaxation times, and by 3.8% if the second neighbours' own force constants come from the strain alone.", "In the small supercell, one k-point leaves a force of up to 0.18 eV/Å in r²SCAN on the structure that was relaxed with several. So the defect feels its periodic images strongly there, and the other methods' differences from r²SCAN are less sure.", "The pure crystal's own force constants and scattering rates were calculated once beforehand, in 203 core-hours, which the runs below leave out.", "VASP prints its BRMIX warning once in a charged cell's first, rough run, since that starts from neutral atoms' density. That one is harmless."], "on PBEsol": ["Its highest filled level lies only 0.25 eV below the lowest empty one of that spin. The force constants are sensitive to that gap, and phonons may also scatter by exciting the electrons, which is left out."]}, "run_times": ["r²SCAN relaxation in VASP, 7 runs (72 to 192 atoms): 491 to 2,292 s each on 32 vCPUs (AMD EPYC, Intel Xeon).", "r²SCAN relaxation in VASP (72 atoms): 147 s on 16 vCPUs (AMD EPYC).", "r²SCAN force constants in VASP, 3 runs (72 atoms): 809 to 2,038 s each on 16 vCPUs (AMD EPYC, Intel Xeon).", "the change in the force constants, and the supercell's stability, 4 runs: 2 s each on 4 vCPUs (AMD EPYC).", "r²SCAN force constants in VASP, 4 runs (192 atoms): 1,914 to 3,864 s each on 32 vCPUs (AMD EPYC).", "the T-matrix, and the Boltzmann equation in phono3py, 2 runs: 237 to 284 s each on 16 vCPUs (AMD EPYC).", "the scattering's phase shifts, for any resonances, 2 runs: 69 to 72 s each on 16 vCPUs (Intel Xeon).", "HSE06 relaxation in VASP, 2 runs (72 atoms): 843 to 1,577 s each on 16 vCPUs (AMD EPYC).", "HSE06 single point, with the orbitals' phases, in VASP (72 atoms): 444 s on 16 vCPUs (AMD EPYC).", "HSE06 force constants in VASP, 3 runs (72 atoms): 1,763 to 4,123 s each on 16 vCPUs (AMD EPYC).", "the T-matrix, and the Boltzmann equation in phono3py, with no result: 24 s on 16 vCPUs (AMD EPYC).", "PBEsol relaxation in VASP (72 atoms): 257 s on 16 vCPUs (Intel Xeon).", "PBEsol force constants in VASP (72 atoms): 1,174 s on 16 vCPUs (Intel Xeon)."]}